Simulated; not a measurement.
{"formula": "YH2", "space_group": "Fm-3m", "property": "relaxed structure and ground state", "method": {"name": "vdW-DF-cx", "program": "VASP 6.6.1", "in_general": "The crystal is relaxed with density functional theory in VASP, a plane-wave PAW code, using vdW-DF-cx, a nonlocal van der Waals functional, with spin. DFT starts from a learned potential's guess (PET-MAD or PET-OMat) where that lies near the starting structure, and from the starting structure too where the guess goes far. A few collinear magnetic orders are tried wherever a moment survives, and the relaxation keeps the starting symmetry unless such an order lowers it. All this is at 0 K, for perfectly ordered crystals, without zero-point energy, spin–orbit coupling or a Hubbard U. VASP gives the energies, forces and stresses, and our own optimiser moves the atoms and the cell, with the stress corrected for the finite cutoff."}, "values": {"volume_Å3_per_atom": 11.45, "density_g_per_cm3": 4.4, "formation_energy_eV_per_atom": -0.769, "band_gap_eV": 0.0, "magnetic_order": "none"}, "structure": {"cell": {"a": 5.16}, "sites": [["Y", "4a", 0, 0, 0], ["H", "8c", 0.25, 0.25, 0.25]], "relaxed_in": "vdW-DF-cx", "starting_structure": "a measured one from the Crystallography Open Database", "before_relaxation": {"space_group": "Fm-3m", "cell": {"a": 5.199}, "sites": [["Y", "4a", 0, 0, 0], ["H", "8c", 0.25, 0.25, 0.25]]}}, "measured": ["Measured at an unlisted temperature: a = 5.199 Å (Wyckoff, Crystal Structures, volume 1, 1963; COD 9009050). The relaxed volume is 2.2% smaller."], "notes_on_the_results": {"notes": ["Relaxed YH₂: space group Fm-3m, 3 atoms in the primitive cell, 11.45 Å³ per atom, 4.40 g/cm³", "Neighbours: Y has 8 H at 2.23 Å and 12 Y at 3.65 Å [YH₈ cube]. H has 4 Y at 2.23 Å.", "Formation energy: −0.769 eV per atom, from hcp Y (space group P6_3/mmc) and H₂ molecules.", "Magnetism: no moments. No lower state came from starting with parallel spins.", "Band gap (vdW-DF-cx): none, so it is a metal. The density of states at the Fermi level, averaged over about 0.1 eV, is 0.23 per eV per atom."]}, "run_times": {"this_calculation": ["The learned potential PET-MAD, first guess at the structure, which DFT may not use (3 atoms): 15 s on 4 vCPUs (Intel Xeon).", "VASP, vdW-DF-cx single point, 3 runs (3 atoms, light settings): from 15 s (9×9×9 k-mesh) to 21 s (9×9×9 k-mesh, spin-polarised) on 16 vCPUs, summing to 52 s.", "The learned potential PET-OMat, finite-difference Hessian to precondition DFT's relaxation, 2 runs (3 atoms): 10 to 12 s each on 4 vCPUs (Intel Xeon).", "VASP, vdW-DF-cx relaxation, 2 runs (3 atoms): 35 s (8×8×8 k-mesh, 3 steps) and 66 s (15×15×15 k-mesh, 4 steps) on 16 vCPUs.", "VASP, vdW-DF-cx single point with band energies (3 atoms, 11×11×11 k-mesh, bands at 132 k-points): 20 s on 16 vCPUs (AMD EPYC).", "Together these used 49 vCPU-minutes."]}}